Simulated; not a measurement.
{"formula": "W7Mo", "space_group": "Im-3m", "property": "lattice thermal conductivity", "of": {"temperature_K": 600}, "method": {"name": "the phonons' Boltzmann equation with three-phonon, four-phonon and isotope scattering but none by electrons, and wave-like tunnelling between branches, on forces from r²SCAN", "program": "The DFT code, phono3py 4.13 and FourPhonon 1.3, with our own scripts for the force constants", "known_error": "In our test on six metals, against the lattice's part in published calculations that have the electrons' scattering, three came within 15% and three were about 2 to 4 times too high, and four carbides and nitrides that we checked for their high values were 4 to 9 times too high."}, "notes": ["The conductivity is the ordered model's. Scattering by disorder is left out, so the disordered alloy's may be several times lower, above all where it mixes unlike masses.", "The conductivity is a mean over directions, for the perfect lattice as it is at 0 K, whether or not that survives to this temperature.", "The force constants were fitted to the forces in 62 randomly displaced supercells, without the long-range forces of Born charges, which need a gap.", "In r²SCAN the crystal has no gap, or one of under 0.1 eV. Heat that electrons carry, which is most of a good metal's, is left out, and so is their scattering of phonons. In our test, InAs, InSb and black phosphorus, whose calculated gaps are under 0.1 eV, came within 13% of their measured conductivities. Cu, TiC and θ-TaN came within 15% of the lattice's part in published calculations that have that scattering, but W was 4 times as high. Al was about 2 to 3.5 times as high as published even without it. TiN, HfN, TaC and NbC, which were checked for their high values, were 4 to 9 times as high as published lattice parts.", "The strongest bonds set the cubic forces' share, which says little of a loosely held atom.", "The carriers' medians are weighted by the heat that each mode carries, and that of the free path needn't be the product of the other two. These medians follow whichever modes still carry the heat, so more scattering can raise them.", "Branches are counted from the lowest at each wavevector.", "The phonons' mesh has 1,331 wavevectors, and a listed mode's share of the heat is that of all its equivalent wavevectors together. The modes nearest Γ also stand for the longer waves that the mesh misses, so their shares, and those of the lowest frequencies, depend on the mesh. The four-phonon rates are sampled at random, so the lifetime and share of a mode that is scattered mostly that way can be far off.", "Tunnelling between branches is in the conductivity, and is left out of the shares of the heat and of the medians. Tunnelling isn't calculated again for any figure in grains, with one isotope or without four-phonon scattering.", "The grains' walls are taken to scatter every phonon.", "This cell is nearly made up of copies of a smaller one, whose branches it folds together, so tunnelling's share isn't settled. In our test, on structures that a learned potential relaxed and with its forces, practically pure MgO, Si and AlN in cells of 16 to 64 atoms got 11 to 25% less conductivity than in their own cells, and up to 22% of it counted as tunnelling, against under 1%.", "The heat capacity and the diffusivity too are the vibrations' alone.", "The supercells' electrons are smeared by 0.2 eV, which weakens any anomaly that comes from the Fermi surface.", "Wavevectors q are in the reciprocal axes of the conventional cell.", "The values leave out spin–orbit coupling."], "caution": "Some of these results are doubtful; see the notes after them.", "structure": {"cell": {"a": 6.336}, "sites": [["W", "6b", 0, 0.5, 0.5], ["W", "8c", 0.25, 0.25, 0.25], ["Mo", "2a", 0, 0, 0]], "relaxed_in": "r²SCAN", "starting_structure": "an ordered model of a disordered alloy, made by putting other elements into a structure from the Materials Project or the Crystallography Open Database and relaxing it with the learned potential PET-OMat"}, "values": {"conductivity_W_per_m_K": 32, "isotopically_pure_conductivity_W_per_m_K": 34, "conductivity_in_100_nm_grains_W_per_m_K": 19, "lattice_thermal_diffusivity_mm2_per_s": 12, "isochoric_heat_capacity_MJ_per_m3_K": 2.57, "heat_carriers": {"median_free_path_nm": 51, "median_speed_km_per_s": 2.6, "median_lifetime_ps": 23, "percent_of_heat_capacity_that_carries_half_the_heat": 6.5}, "frequency_below_which_heat_is_carried_cm-1": {"50%": 121, "90%": 171}, "percent_of_heat_by_frequency_cm-1": {"0 to 20": 1, "20 to 40": 8, "40 to 60": 5, "60 to 80": 9, "80 to 100": 11, "100 to 120": 14, "120 to 140": 19, "140 to 160": 16, "160 to 180": 11, "180 to 200": 5, "over 200": 1}, "percent_of_heat_by_branch": {"1": 15, "2": 15, "3": 26, "4": 6, "5": 4, "6": 7, "7 to 24": 28}, "modes_that_carry_the_most_heat": [{"branch": 3, "at": "q = (1/11, 1/11, 0)", "equivalent_wavevectors": 12, "frequency_cm-1": 36, "speed_km_per_s": 5.3, "lifetime_ps": 87, "percent_of_heat": 4.0}, {"branch": 3, "at": "q = (4/11, 3/11, 1/11)", "equivalent_wavevectors": 48, "frequency_cm-1": 121, "speed_km_per_s": 4.1, "lifetime_ps": 33, "percent_of_heat": 2.5}, {"branch": 3, "at": "q = (3/11, 2/11, 1/11)", "equivalent_wavevectors": 48, "frequency_cm-1": 92, "speed_km_per_s": 4.7, "lifetime_ps": 20, "percent_of_heat": 2.2}, {"branch": 3, "at": "q = (2/11, 1/11, 1/11)", "equivalent_wavevectors": 24, "frequency_cm-1": 62, "speed_km_per_s": 5.1, "lifetime_ps": 30, "percent_of_heat": 2.1}, {"branch": 3, "at": "q = (5/11, 2/11, 1/11)", "equivalent_wavevectors": 48, "frequency_cm-1": 129, "speed_km_per_s": 3.7, "lifetime_ps": 29, "percent_of_heat": 1.9}, {"branch": 2, "at": "q = (1/11, 1/11, 0)", "equivalent_wavevectors": 12, "frequency_cm-1": 21, "speed_km_per_s": 3.1, "lifetime_ps": 93, "percent_of_heat": 1.5}, {"branch": 1, "at": "q = (1/11, 1/11, 0)", "equivalent_wavevectors": 12, "frequency_cm-1": 20, "speed_km_per_s": 2.9, "lifetime_ps": 100, "percent_of_heat": 1.4}, {"branch": 3, "at": "q = (4/11, 2/11, 0)", "equivalent_wavevectors": 24, "frequency_cm-1": 109, "speed_km_per_s": 4.5, "lifetime_ps": 28, "percent_of_heat": 1.2}], "heat_capacity_weighted_anharmonic_linewidth_percent_of_frequency": 0.2, "cubic_forces_at_classical_thermal_displacements_percent_of_harmonic": 11, "four_phonon_percent_of_heat_carrying_phonons_scattering": 17, "tunnelling_percent_of_conductivity": null}, "ground_state": {"method": "r²SCAN", "program": "dft", "energy_above_hull_meV_per_atom": 8, "magnetic_order": "none"}, "notes_on_the_results": {"notes": ["Its phonons live so long that scattering by electrons, which is left out, may well dominate. So the conductivity may be several times too high, and fall too fast with temperature.", "The conductivity would be 28% higher without four-phonon scattering, and 6% lower in the relaxation-time approximation.", "Our own correction for the longest sound waves, which phono3py's mesh samples poorly, gives 4% of the conductivity.", "A separate calculation of its harmonic spectrum, by frozen waves, found no imaginary mode at its own wavevectors.", "The remaining notes are on the crystal's structure and ground state.", "The crystal lies 8 meV per atom above another structure of this formula, one from Alexandria in space group R-3m."]}, "run_times": {"this_property": ["Drawing of randomly displaced supercells: 1 s on 4 vCPUs (Intel Xeon).", "r²SCAN single point, 66 runs: from 12 s (24 atoms, 45 k-points) to 90 s (40 atoms, 96 k-points) on 16 vCPUs (AMD EPYC), summing to 32 min.", "phono3py and FourPhonon, phonon Boltzmann transport with three-phonon scattering and randomly sampled four-phonon processes, after a fit of force constants to given forces (8 atoms, 1,331 three-phonon q-points): 1.8 min on 16 vCPUs (AMD EPYC).", "Together these used 9.1 vCPU-hours."]}}